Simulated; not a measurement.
{"film": "amorphous In–Ga oxide (In:Ga = 1:5)", "defect": "one N in place of an O", "series": "N atoms in place of O in amorphous In–Ga oxide (In:Ga = 1:5), from site to site", "method": "Plane-wave PAW DFT in our DFT code, at the one k-point (¼, ¼, ¼) and at the film's own fixed lattice. r²SCAN found the structures, with the middle of a smooth cutoff at 330 eV in the searches and then at 540 eV. HSE06, DD-PBE0 and HISS are single points at those structures, at 510 eV. DD-PBE0 has 1/ε∞ = 0.298 of exact exchange, by the film's calculated ε∞, and HISS is a double range-separated hybrid. An even number of electrons was relaxed without spin, and then tested for a lower magnetic state in r²SCAN, but not in the hybrids. \"HSE06, relaxed\" is no single point, but has each structure converged again in HSE06. At each charge DFT relaxed starting structures about the site. Where a first round of those gave a form of the wanted sort, with an even number of electrons, a learned potential proposed more. The lowest form of that sort was taken, which needn't be the lowest in the cell. Where hops were searched, it then settled, step by step, into any lower minimum that it reaches with its charge kept, either over less than 0.2 eV or, if that minimum is no hop away, by a way no higher than its lowest hop. The film wasn't annealed about it. At −1 it's the ion N³⁻ at the chosen O's site, or within 2.5 Å of it. At 0 that N has one hole, and at +1 it's bonded to a neighbouring O, wherever the two then lie. A lone N with two holes, or one that is bonded to several O, wasn't searched. A single hole counts as trapped if two atoms have at least 0.45 of its spin in r²SCAN, by Hirshfeld's moments. r²SCAN tends to spread a hole, and to distort the film too little about it. It may find none where a hybrid would, and the hybrids' single points may bind one too weakly. That, or a missed form, would make the correlation energy U too low. A formation energy has the Fermi level at the same method's conduction edge, counts N from ½N₂ and O from ½O₂ at rest, and has Kumagai and Oba's correction for a charge's images. A level (q/q′) is the Fermi level at which those charges' lowest forms tie. Unless they say otherwise, levels are counted from the same method's conduction edge in the perfect cell, with its atoms at rest, so a positive one is in the band. The valence edge is that cell's highest filled level, and a level under it means that the holes would rather be in the band. Two charges' forms may lie at different places, and what is calculated from both then includes the energy of that move. The edges are from a 2×2×2 mesh through Γ. Electrons that spread over more than a quarter of the atoms are the band's, and give no value. Atoms' charges and spins, lengths and harmonic wavenumbers are r²SCAN's, the last with all but the defect's own atoms held. A free energy adds the ideal gases, those atoms' modes and an O₂'s spin states, less the chosen O's three modes for each O of the film that those atoms include or replace, and no other change in the film's vibrations or edges. To see whether the glass itself had relaxed, each of r²SCAN's forms was undone and relaxed, which can miss a gain. A form one hop away wasn't, and may include one. It's the end of a hop that was recorded, and others may end lower. In, Ga and Zn count as bonded to O, F or N within 2.65, 2.35 and 2.5 Å, and to Cl within 0.35 more. Two anions are bonded within 2.1 Å, or 2.3 with Cl. A metal's count of O leaves out an added O₂. Its bond to O is broken or made if it passes that length by 0.15 Å on both sides. Coordinates are in Å from the middle of the defect's anions, or from the O that has most of a lone hole, as are a form's distances to the chosen site and to other forms. The film's change leaves out any atom that is added or taken out, with its bonds.", "film's_making": "The film is modelled by 8 cubic, periodic and stoichiometric cells of 180 atoms, with no surface and no hydrogen of their own. A learned potential cooled each from a melt, at 10 K/ps from 1,900 to 700 K, at no pressure. r²SCAN relaxed the cells to zero pressure, though a cube keeps a shear stress of about 1 GPa, and aged them: it put a vacancy (neutral, and +2) or a proton at each O, or a hydride beside each metal atom, relaxed, undid that and relaxed again, and kept any form that was over 0.04 eV lower with no O–O or metal–metal bond. A wider search can still find lower ones. A sputtered or ALD film isn't made so, and its structure may differ.", "known_errors": "At 30 sites of ten such defects in three compositions, r²SCAN's search was repeated with up to twice the starts and other random shakes. Of their 55 forms, 51 kept their energy within 0.05 eV. The other four differed by 0.3 to 0.5 eV (20 to 35% of r²SCAN's mean gap), two each way, so a search can miss a lower form. In cells four times as large, relaxed again in r²SCAN at the lower cutoff and with no new search, 55 formation energies moved by 0.13 eV, and 39 levels by 0.12 (root mean squares; both about 9% of that gap). Those of charged added O, of two holes and of two trapped electrons moved by up to 0.5. At the same structures, 16 r²SCAN levels differed in VASP by 0.04 eV, and 47 formation energies by 0.08 (root mean squares; 3 and 6% of that gap). From each method's conduction edge, 27 two-electron levels of added O, and of N, F or Cl in an O's place, lay on average 0.60 eV higher in r²SCAN than in the RPA with G₀W₀'s edge, and 0.42 higher in HSE06 (20 and 14% of G₀W₀'s gap). DD-PBE0's and HISS's differed from the RPA's by 2 and 4% of it (root mean squares).", "lab_check": "No energy or level of this defect in an amorphous film was compared with a measurement, so those and their trends with composition are unchecked. In crystals, the enthalpies of making Zn₃N₂, GaN and InN from their metals' oxides and N₂, with O₂ given off, were compared with measured ones, at 298 K and with r²SCAN's harmonic modes. HSE06's were 8% too low (0.39 eV for each N; a root mean square), which misses our bar of 0.2 eV, DD-PBE0's 8%, r²SCAN's 6% and HISS's 3%. HSE06's changes between metals were off by 22% of the measured changes, within our bar of 50%. In crystalline ZnO, the (0/−1) level's depth under the conduction edge was compared with a measured optical threshold. HSE06's was 45% too shallow (0.95 eV), which misses our bar of 0.3 eV, r²SCAN's 72%, DD-PBE0's 30% and HISS's 27%, though a threshold can overstate a level's depth. There HSE06 puts most of the neutral form's hole on N, as is observed. The level's change between oxides is unchecked. HSE06's gap of amorphous InGaZnO₄ is 21% under measured ones, and DD-PBE0's and HISS's are 8 to 9% over.", "cell": {"atoms": "In12 Ga60 O108", "side_Å": 12.98, "film's_density_g/cm³": 5.5}, "site": "cell 2, site 125 (Ga3), an O that was chosen at random, apart from its cell's others", "that_O_in_the_perfect_film": {"its_metals_(and_how_many_O_each_has)": "Ga at 1.80 Å (4 O), Ga at 1.85 Å (5 O), Ga at 1.95 Å (5 O)", "Bader_charge_e": -1.32, "electron's_potential_energy_over_the_mean_at_O_eV": 0.1, "atoms_within_3.5_Å_of_it_xyz": "O 0.00 0.00 0.00; Ga -1.18 -0.68 1.17; Ga 1.12 1.27 0.74; Ga 1.31 -0.87 -1.16; O 2.19 0.76 -0.88; O -0.09 -1.32 -2.40; O -2.79 -0.31 0.37; O 1.81 -2.26 0.00; O 2.20 0.35 1.95; O -0.40 2.09 2.08; O -0.74 -0.45 2.97; O -0.98 -2.48 1.57; O 1.33 3.05 0.45; Ga -1.60 -2.33 -2.05"}, "cell's_gap_eV": {"r²SCAN": 2.07, "HSE06": 3.18, "DD-PBE0": 4.38, "HISS": 4.22, "HSE06, relaxed": 3.21}, "calculated_static_permittivity_in_the_correction": 11.8, "charges": [{"charge": "+1", "starting_structures": "33", "it_is": "N bonded to an O", "bonds": ["O–N at 1.561 Å"], "its_anions": [{"atom": "O", "its_metals_(and_how_many_O_each_has)": "Ga at 1.94 Å (5 O), Ga at 1.96 Å (4 O)", "Bader_charge_e": -0.94}, {"atom": "N", "its_metals_(and_how_many_O_each_has)": "Ga at 1.89 Å (3 O), Ga at 1.90 Å (3 O)", "Bader_charge_e": -0.85}], "from_the_chosen_site_Å": 2.29, "film's_change": {"furthest_move": "O by 0.30 Å", "bonds_broken": "1 Ga–O"}, "atoms_within_3.5_Å_xyz": "O -0.02 0.44 0.64; N 0.02 -0.44 -0.64; Ga 1.89 -0.37 -0.88; Ga 0.28 2.20 -0.12; Ga -0.61 -2.17 -0.17; Ga -0.17 -0.46 2.37; O 2.05 1.45 -0.94; O -0.04 -2.12 1.66; O 2.88 -1.28 0.38; O 0.02 2.69 -1.95; O -2.18 -2.21 -1.21; O -1.26 3.19 0.51", "its_own_atoms'_wavenumbers_cm⁻¹": [748, 696, 591, 439, 309, 206], "highest_filled_Kohn–Sham_level,_where_it's_over_the_valence_edge_and_lies_at_the_defect,_from_the_conduction_edge_eV": {"r²SCAN": -1.67, "HSE06": -2.7, "DD-PBE0": -3.87, "HISS": -3.67, "HSE06, relaxed": -2.53}, "formation_energy_eV": {"r²SCAN": 6.56, "HSE06": 6.77, "DD-PBE0": 7.34, "HISS": 7.47, "HSE06, relaxed": 6.77}, "of_which_the_images'_correction_in_r²SCAN_eV": 0.12, "to_add_for_a_free_energy_eV": {"against": "1 bar of N₂ and 0.2 bar of O₂", "100 °C": -0.1}}, {"charge": "0", "starting_structures": "7, of which 1 shared their charge with a band, or had no bond to hold it", "its_anions": [{"atom": "N", "its_metals_(and_how_many_O_each_has)": "Ga at 1.84 Å (3 O), Ga at 1.89 Å (4 O), Ga at 1.96 Å (4 O)", "Bader_charge_e": -1.17, "spin": 0.79}], "atoms_with_at_least_0.1_of_the_hole's_spin": [{"atom": "N", "its_metals_(and_how_many_O_each_has)": "Ga at 1.84 Å (3 O), Ga at 1.89 Å (4 O), Ga at 1.96 Å (4 O)", "Bader_charge_e": -1.17, "spin": 0.79, "is_the_defect's_own_atom": true}], "from_the_chosen_site_Å": 0.11, "film's_change": {"furthest_move": "O by 0.08 Å"}, "atoms_within_3.5_Å_xyz": "N 0.00 0.00 0.00; Ga -1.28 -0.61 1.18; Ga 1.10 1.38 0.68; Ga 1.30 -0.78 -1.24; O 2.19 0.87 -0.95; O -0.10 -1.25 -2.50; O 1.79 -2.16 -0.04; O -2.86 -0.18 0.35; O 2.17 0.45 1.90; O -1.04 -2.40 1.58; O -0.46 2.21 2.07; O -0.80 -0.35 2.97; O 1.31 3.16 0.43; Ga -1.62 -2.23 -2.09", "formation_energy_eV": {"r²SCAN": 4.75, "HSE06": 4.82, "DD-PBE0": 4.82, "HISS": 4.87, "HSE06, relaxed": 4.82}}, {"charge": "−1", "starting_structures": "21", "it_is": "a nitride ion", "its_anions": [{"atom": "N", "its_metals_(and_how_many_O_each_has)": "Ga at 1.80 Å (3 O), Ga at 1.85 Å (3 O), Ga at 1.88 Å (4 O)", "Bader_charge_e": -1.61}], "from_the_chosen_site_Å": 0.2, "film's_change": {"furthest_move": "O by 0.24 Å"}, "atoms_within_3.5_Å_xyz": "N 0.00 0.00 0.00; Ga -1.06 -0.70 1.28; Ga 1.18 1.16 0.81; Ga 1.33 -0.91 -0.97; O 2.43 0.65 -0.64; O 0.02 -1.51 -2.38; O -2.78 -0.39 0.62; O 1.95 -2.37 0.12; O 2.23 0.31 2.14; O -0.47 2.10 2.33; O -0.95 -2.53 1.76; O -0.73 -0.48 3.15; O 1.39 2.98 0.69; Ga -1.52 -2.37 -1.89", "its_own_atoms'_wavenumbers_cm⁻¹": [848, 637, 380], "highest_filled_Kohn–Sham_level,_where_it's_over_the_valence_edge_and_lies_at_the_defect,_from_the_conduction_edge_eV": {"r²SCAN": -0.74, "HSE06": -1.64, "DD-PBE0": -2.77, "HISS": -2.47, "HSE06, relaxed": -1.65}, "formation_energy_eV": {"r²SCAN": 4.18, "HSE06": 3.96, "DD-PBE0": 3.51, "HISS": 3.75, "HSE06, relaxed": 3.93}, "of_which_the_images'_correction_in_r²SCAN_eV": 0.14, "to_add_for_a_free_energy_eV": {"against": "1 bar of N₂ and 0.2 bar of O₂", "100 °C": -0.05}}], "between_the_charges'_forms_in_r²SCAN_Å": {"+1 and 0": 2.4, "+1 and −1": 2.4, "0 and −1": 0.3}, "levels_from_the_conduction_edge_eV": {"(+1/−1)": {"r²SCAN": -1.19, "HSE06": -1.4, "DD-PBE0": -1.91, "HISS": -1.86, "HSE06, relaxed": -1.42}, "(+1/0)": {"r²SCAN": -1.81, "HSE06": -1.95, "DD-PBE0": -2.51, "HISS": -2.6, "HSE06, relaxed": -1.95}, "(0/−1)": {"r²SCAN": -0.57, "HSE06": -0.86, "DD-PBE0": -1.31, "HISS": -1.12, "HSE06, relaxed": -0.89}}, "those_levels_over_the_valence_edge_eV": {"(+1/−1)": {"r²SCAN": 0.88, "HSE06": 1.78, "DD-PBE0": 2.47, "HISS": 2.36, "HSE06, relaxed": 1.79}, "(+1/0)": {"r²SCAN": 0.25, "HSE06": 1.24, "DD-PBE0": 1.86, "HISS": 1.62, "HSE06, relaxed": 1.26}, "(0/−1)": {"r²SCAN": 1.5, "HSE06": 2.33, "DD-PBE0": 3.07, "HISS": 3.1, "HSE06, relaxed": 2.33}}, "correlation_energy_U,_the_second_electron's_level_less_the_first's_eV": {"r²SCAN": 1.25, "HSE06": 1.09, "DD-PBE0": 1.2, "HISS": 1.47, "HSE06, relaxed": 1.07}, "stablest_of_these_charges_at_the_conduction_edge,_before_any_hop": {"r²SCAN": "−1", "HSE06": "−1", "DD-PBE0": "−1", "HISS": "−1", "HSE06, relaxed": "−1"}, "those_methods_agree_on_it": true, "formation_energy_of_this_site's_bare_vacancy,_before_any_settling_elsewhere,_by_charge_eV": {"+2": {"r²SCAN": 5.27, "HSE06": 5.61, "DD-PBE0": 6.72, "HISS": 6.88, "HSE06, relaxed": 5.66}, "0": {"r²SCAN": 3.8, "HSE06": 3.66, "DD-PBE0": 3.76, "HISS": 4.06, "HSE06, relaxed": 3.66}}, "energy_of_filling_it_from_½N₂,_with_electrons_at_the_conduction_edge_eV": {"from charge 0 to −1": {"r²SCAN": 0.38, "HSE06": 0.3, "DD-PBE0": -0.25, "HISS": -0.3, "HSE06, relaxed": 0.27}, "from charge +2 to −1": {"r²SCAN": -1.09, "HSE06": -1.65, "DD-PBE0": -3.2, "HISS": -3.12, "HSE06, relaxed": -1.73}}, "note_on_the_runs": "A run of rough relaxations has up to four, with the time of all and the steps of the longest.", "run_times": ["rough r²SCAN relaxations of a search, in our DFT code, 26 runs (180 atoms): 79 to 905 s each on 4 vCPUs (AMD EPYC, Intel Xeon).", "relaxations with a learned potential, and not DFT, 2 runs (180 atoms): 4 to 5 s each on one shared H100.", "r²SCAN relaxation and single point, in our DFT code, 4 runs (180 atoms): 361 to 459 s each on 8 vCPUs (AMD EPYC, Intel Xeon).", "single points in HSE06, DD-PBE0, HISS, with the search for lower states, in our DFT code, 4 runs (180 atoms): 43 to 125 s each on one H100.", "HSE06 relaxation and single point, in our DFT code, 4 runs (180 atoms): 23 to 42 s each on one H100.", "r²SCAN force constants by finite differences, in our DFT code, 3 runs (180 atoms): 449 to 1,053 s each on 8 vCPUs (Intel Xeon).", "the molecule N₂ in each method, with its modes, in our DFT code (2 atoms): 297 s on 8 vCPUs (AMD EPYC).", "the molecule O₂ in each method, in our DFT code (2 atoms): 52 s on one H200.", "single points in r²SCAN, HSE06, DD-PBE0, HISS, with the search for lower states, in our DFT code (180 atoms): 142 s on one H100.", "single points in HSE06, with the search for lower states, in our DFT code (180 atoms): 39 s on one H100."]}